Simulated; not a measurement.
{"formula": "LiTlS", "space_group": "P4/nmm", "property": "point defect", "of": {"defect": "Mg on Li's site"}, "method": {"name": "DD-RSH-CAM supercell at one k-point, with the atoms held where r²SCAN+rVV10 left them after a search in PBEsol, and corrected for its size", "program": "VASP 6.6.1, with our DFT code for the band gap and the permittivities, and pydefect 0.10.1 for the correction", "known_error": "Seventeen donors' levels were 0.19 eV from measured ones on average, but the six deeper than 0.1 eV were 0.4 off and the worst 1.7."}, "notes": ["Charges from +1 to −1 were calculated, in a supercell of 48 atoms whose images lie 11.1 Å apart. There, at one mean-value k-point, away from Γ, VASP relaxed nine defect structures with PBEsol, and then, with r²SCAN+rVV10, the best at each charge that the defect held. A relaxation stops, often at its first step in the second functional, once it is predicted to gain under 4 meV more in the first or 8 meV in the second, and that gain is counted. One that runs out of steps may have up to 50 meV left. The size correction (after Kumagai and Oba) uses a static permittivity of 12 to 83 by axis.", "Only the nearest neighbours are listed, so longer bonds may be left out.", "A shallow level's depth isn't the hybrid's own, since the model takes its mass and permittivity from the study in r²SCAN.", "The remaining notes are on the crystal's structure and ground state.", "The gap in r²SCAN+rVV10 is typically 20 to 30% too narrow, by our tests.", "With spin–orbit coupling a gap in r²SCAN+rVV10 is usually too narrow, so it needn't be nearer the real one than the gap without."], "caution": "Some of these results are doubtful; see the notes after them.", "structure": {"origin_choice": 2, "cell": {"a": 3.919, "c": 8.35}, "sites": [["Li", "2a", 0.75, 0.25, 0], ["Tl", "2c", 0.25, 0.25, 0.3427], ["S", "2c", 0.25, 0.25, 0.8288]], "relaxed_in": "r²SCAN+rVV10", "starting_structure": "a calculated one, made by putting other elements into a structure from the Materials Project or the Crystallography Open Database and relaxing it with the learned potential PET-OMat"}, "values": {"host_band_gap_eV": 1.73, "stable_charges": [1, 0], "transition_levels": [{"charges": "+1/0", "above_valence_band_eV": 1.73, "below_conduction_band_eV": 0.0, "kind": "shallow donor"}]}, "ground_state": {"method": "r²SCAN+rVV10", "program": "our DFT code", "energy_above_hull_meV_per_atom": 34, "magnetic_order": "none"}, "notes_on_the_results": {"notes": ["VASP then ran DD-RSH-CAM on two of the defect's structures and on the perfect cell, with the atoms held. Those are the states that were stable in r²SCAN or might become so, and the hybrid hasn't tested any other charge. The valence-band top is the perfect cell's highest level, moved by r²SCAN's step from its k-point to the true top, and the gap of 1.7 eV is DD-RSH-CAM's by our DFT code. These values leave out spin–orbit coupling, which narrows the ground state's gap by 0.15 eV. DD-RSH-CAM's share of exact exchange falls from 100% at short range to 14% at long range, which is the inverse of the crystal's electronic permittivity, and is half way between at 0.4 Å.", "As the Fermi level rises through the gap, the defect's charge goes from +1 to 0. (+1/0) is shallow: no deeper state of its electron was found, and a hydrogen-like model with a calculated band mass of 0.28 free-electron masses binds it by under 0.01 eV. No negative state was found to be stable in the gap.", "Counting from the valence-band top, the study from r²SCAN+rVV10's energies, in HSE06's gap of 1.5 eV, has (+1/0) shallow, under 0.01 eV from the conduction-band bottom by a hydrogen-like model.", "At a charge of +1, it has 4 S at 2.42 Å and 4 Li at 2.85 Å, where Li had 4 S at 2.43 Å and 4 Li at 2.77 Å.", "In DD-RSH-CAM some of the charge is in a band at a charge of 0, so that state is left out.", "At a charge of −1 the extra electrons spread widely from each of the search's usual starting structures that settled in PBEsol, whose conduction band lies too low. So three distorted starting structures were relaxed again at a k-point where that band lies 0.09 eV higher. The lowest structure that kept those electrons localised gave no such state back at the usual k-point, with its atoms held. A DX centre isn't ruled out.", "These further numbers aren't settled. A state at a charge of 0 isn't counted, since some of the charge is in a band. If it is counted, then by DD-RSH-CAM's own states, at +1 and 0, (+1/0) lies 0.40 eV inside the conduction band. The energy of so spread an electron depends on the cell. At its one k-point, the perfect crystal's lowest empty level lies 0.83 eV above the conduction-band bottom, and the electron gains up to 0.25 eV by exchange with itself."]}, "run_times": {"this_property": ["Our DFT code, r²SCAN DFPT permittivity and Born charges with their ground state (6 atoms, 128 k-points, further k-points of its own for the field's response): 49 s on 4 vCPUs (Intel Xeon).", "Our DFT code, RPA@r²SCAN dielectric matrix at one q-point with its ground state (6 atoms, 4 k-points, 1,151 empty bands, 150 eV screening cutoff): 13 s on 16 vCPUs (Intel Xeon).", "Our DFT code, DD-RSH-CAM single point (6 atoms, 128 k-points): 21 s on 16 vCPUs (Intel Xeon).", "Our DFT code, DD-RSH-CAM's screened stand-in single point with band energies (6 atoms, 128 k-points, bands at 4 k-points): 48 s on 16 vCPUs (Intel Xeon).", "Our DFT code, r²SCAN single point, 2 runs (6 atoms): 5 s (64 k-points) and 7 s (294 k-points) on 4 vCPUs (Intel Xeon).", "Our DFT code, r²SCAN single point with band energies, 4 runs (6 atoms): from 5 s (64 k-points, bands at 20 k-points) to 8 s (64 k-points, bands at 64 k-points) on 4 vCPUs (Intel Xeon), summing to 24 s.", "Our DFT code, HSE06 single point with band energies (6 atoms, 128 k-points, bands at 4 k-points): 35 s on 16 vCPUs (Intel Xeon).", "Our DFT code, r²SCAN DFPT Γ-point phonons, permittivity and Born charges with their ground state (6 atoms, 128 k-points, further k-points of its own for the field's response): 31 s on 16 vCPUs (Intel Xeon).", "Our DFT code, r²SCAN DFPT Γ-point phonons with their ground state (6 atoms, 432 k-points): 33 s on 16 vCPUs (Intel Xeon).", "pydefect, finite-size charge corrections, 10 runs: 2 to 3 s each on 4 vCPUs (AMD EPYC), summing to 24 s.", "Its runs, timed or not, include those on the perfect crystal, and the semilocal search for the defect's structures."]}}